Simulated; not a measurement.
{"formula": "KSm(SO4)2", "space_group": "P-1", "property": "band gap", "method": {"name": "HSE06, without phonons or spin–orbit coupling", "program": "our DFT code"}, "notes": ["Real 4f levels can lie within the gap, and absorb light below it.", "Coordinates of k are in the reciprocal axes of the conventional cell.", "The remaining notes are on the crystal's structure and ground state.", "Sm is calculated as trivalent, with its 4f electrons held in the core, so their moment and levels are left out. Its PAW file is pslibrary's, regenerated with an added f projector that was set by agreement with VASP.", "Sm's empty 4f level may really lie below the conduction band, and narrow the gap."], "caution": "The crystal's structure or ground state is in some doubt; see the notes after the results.", "structure": {"cell": {"a": 5.441, "b": 6.866, "c": 8.8, "alpha": 96.78, "beta": 92.04, "gamma": 89.61}, "sites": [["K", "2i", 0.2487, 0.339, 0.3018], ["Sm", "2i", 0.2098, 0.192, 0.7774], ["S", "2i", 0.2557, 0.8214, 0.434], ["S", "2i", 0.2663, 0.72, 0.9472], ["O", "2i", 0.0395, 0.6878, 0.4281], ["O", "2i", 0.1166, 0.6709, 0.074], ["O", "2i", 0.1939, 0.963, 0.3243], ["O", "2i", 0.1645, 0.8975, 0.889], ["O", "2i", 0.2614, 0.557, 0.8215], ["O", "2i", 0.302, 0.9172, 0.5901], ["O", "2i", 0.4757, 0.7043, 0.3851], ["O", "2i", 0.4755, 0.2437, 0.9972]], "relaxed_in": "r²SCAN", "starting_structure": "a guess, made by putting other elements into another crystal's structure, and relaxing or resizing it with learned potentials"}, "values": {"band_gap_eV": 7.5, "gap_type": "indirect, but nearly direct", "valence_top_at": "zone-boundary point k = (0, 0, 0.5)", "conduction_bottom_at": "zone-boundary point k = (0.5, 0, 0)", "least_direct_gap_eV": 7.51, "least_direct_gap_at": "zone-boundary point k = (0.5, 0, 0)"}, "ground_state": {"method": "r²SCAN", "program": "our DFT code", "energy_above_hull_meV_per_atom": 6, "band_gap_eV": 6.24, "magnetic_order_without_4f_moments": "none"}, "notes_on_the_results": {"notes": ["The remaining notes are on the crystal's structure and ground state.", "The crystal lies 6 meV per atom above another structure of this formula, one from the Materials Project in space group P2_1/c."], "on_the_method": {"known_error": "In our tests on 19 crystals other than halides to which it gave over 6 eV, HSE06 missed the measured gap, mostly an edge of absorption, by 0.65 eV on average, and was usually too narrow."}}, "run_times": {"this_property": ["Our DFT code, HSE06 single point with band energies (24 atoms, 18 k-points, bands at 7 k-points): 4.2 min on 16 vCPUs (Intel Xeon)."]}}